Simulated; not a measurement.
{"defect": "a dangling bond on Si, backed by three Si", "passivant": "OH", "place": "0.7 Å into the Si from interface 2, the lower (001) face of Si under HfO₂", "stack": "HfO₂ on Si(001)", "series": ["one dangling bond's passivants (at H124, a dangling bond on Si, backed by three Si) in a stack of HfO₂ on Si(001), by the passivant", "OH on the dangling bonds in a stack of HfO₂ on Si(001)"], "model": "The clean cell has 237 atoms and is 10.9 × 10.9 Å in the plane. It repeats 17 Å of Si and 14 Å of amorphous HfO₂, with no vacuum. The cell is a periodic stack of 17 Å of Si(001), at its own r²SCAN lattice in the plane, and 14 Å of amorphous HfO₂, of about 10.0 g/cm³. The channel's two faces have 24 Si–O and 4 Si–H bonds, and 2 Si–Si between their own atoms. The film has just enough oxygen to close every shell. The learned potentials NEP89 and PET-MAD melted the film and cooled it over about 160 ps, with restraints that kept the faces' chosen bonds, the layers and a small dipole, and kept it from crystallising. It was chosen from several such quenches for a clean gap and a weak field in the channel, in r²SCAN. r²SCAN made and undid 24 defects in it, to let it settle, and relaxed its atoms and its period. A real interface has many local structures, and this is only one model.", "method": "Plane-wave PAW DFT in our DFT code, with waves that fade out about a cutoff of 510 eV and end at 561, the one k-point (¼, ¼, ¼) and 0.01 eV of Gaussian smearing. The meta-GGA r²SCAN and the screened hybrid HSE06 each relaxed all the atoms, at a fixed lattice. The learned potential PET-MAD, which knows no charge, relaxed 9 starts of the bare defect and 54 with the passivant, and proposed their forms. Rough neutral single points, and then the relaxed states' orbitals, suggested which charges could be stable with the Fermi level between about -1.6 and 2.7 eV on HSE06's scale below. No charge past ±4 was tried, nor past ±2 in a cell that differs from the clean one only by an O atom or an added H. r²SCAN relaxed the likeliest forms, and any that were built by rule, with the charge +1, 0 or −1 when bare and 0 with the passivant. In each charge that the passivated one held, it also relaxed any new form among the lowest two that another learned potential found from those forms and 32 or more distortions. For the passivated defect that search had two rounds, whose starts and forms are counted together, repeats included. The second had more and other distortions, and handed up to twice as many forms to r²SCAN. HSE06 relaxed the lowest of them, and further starts. Each charge's lowest state was then solved again with a free spin and a search for lower electronic states. A charge counts only if it stays at the defect, and its periodic images are removed by this study's own solution of Komsa and Pasquarello's model for layered dielectrics. The single points are only of the charges that HSE06 holds. So small a cell can't show a shallow level. A layer's band edges are calculated apart, in the same functional on a k-mesh, and lined up by the potential at its inner atoms. They are the bulk material's, and lack a thin layer's confinement, though a monolayer's are those of the lone sheet. A crystal's have r²SCAN's shift from spin–orbit coupling, which nothing else has, and a glass's lie in the tails of its bands. No energy has vibrations or temperature.", "known_errors": "Against 10 measured activation energies of H₂'s reaction with dangling bonds and of the H's loss, with zero-point terms, HSE06 was 0.35 eV off on average (16% of their size). That missed our marks, but beat predicting no change between like cases. The others' mean misses were: HISS 0.36 eV (17%), r²SCAN 0.39 eV (18%). At the Si and Ge of a channel, its barriers counted from H₂ in the gas were on average 0.33 eV too low (21%), and its energies to free an H atom 0.48 eV too high (18%). Some of the measured barriers count from H₂ dissolved in the oxide, which could move that first error by 0.1 eV (6%) either way. Those are all in Si, SiGe, SiC or SiO₂, and no other material's, passivant's or step's energy was checked. r²SCAN's anharmonic X–H stretches were on average 2.6% from 12 measured ones, some of them on free surfaces. That failed our check, as it did no better between like cases than predicting no change. Against 10 measured levels of dangling bonds at Si and SiC under SiO₂, HSE06 was 0.58 eV off on average (28% of the gap). That failed our check, as it did no better between like cases than predicting no change. On Si its +1/0 levels were on average 0.31 eV too low (28%), and its 0/−1 levels 0.13 eV too high (12%). On SiC those of a C adatom over a second-layer C, which may not be the measured centre, were 2.01 eV too high (62%). Against 46 measured levels of main-group defects in bulk crystals, placed in the middle of such stacks' channels, HSE06 gave a value for 43, and was 0.13 eV off on average (7% of the gap). That missed our marks, but beat predicting no change between like cases. Against 24 measured levels of transition metals placed likewise, HSE06 was 0.18 eV off on average (13% of the gap). That passed our check. Against 9 measured levels in insulators, which are less surely assigned, HSE06 gave a value for 7, and was 0.54 eV off on average (8% of the insulator's calculated gap), mostly too low. That missed our marks, but beat predicting no change between like cases. Against 36 measured valence offsets at insulators, HSE06 was 0.73 eV off on average (36% of their size), mostly too low. That missed our marks, but beat predicting no change between like cases. HSE06's isotropic hyperfine couplings were a median of 22% from 9 measured ones. That missed our marks, but beat predicting no change between like cases. This stack's HSE06 barrier for holes from Si into amorphous HfO₂, as a mean over its interfaces, is 0.20 eV (8%) under the median of 6 laboratories' measurements, which span 0.6 eV. This stack's HSE06 barrier for electrons from the valence edge of Si into amorphous HfO₂, as a mean over its interfaces, is 0.07 eV (2%) under one laboratory's measurement. A 4×4 k-mesh moved r²SCAN's formation energies of seven defects by up to 0.03 eV (about 1%) in a stack on Si that is 12 Å wide, and a Si vacancy's by 0.18 eV (about 5%) in one of 11 Å. The search for forms had one round unless the method says two, and it can miss a lower one, above all in a glass. After one round, a harder search put some charge over 0.1 eV lower in r²SCAN in 18 of 70 random defects, by 0.55 eV on average (19% of those formation energies) and up to 1.3. After two, a third round did so in 8 of 50 others, by 0.47 eV on average (23% of those formation energies) and up to 1.0. A state with fewer than two unpaired electrons had our DFT code's light search for lower electronic states, and its standard one lowered none of 180 such states. In 139 defects, VASP's r²SCAN levels on the same structures differed by 0.02 eV on average (0.8% of the first layer's HSE06 gap). In 73 cases drawn at random, a wider search from another seed found a passivated form over 0.1 eV lower in r²SCAN for 21, by up to 3.44 eV (74% of its binding energy). In 69 cases, VASP's r²SCAN binding energy on the same structures differed by 0.03 eV on average (0.5%).", "notes": ["The stack was built round an H atom at this site, so a larger passivant may have less room than one that was there as the insulator grew.", "In each charge the search preferred forms in which the passivant stays as a cap on that atom. One with other bonds can be lower.", "In HSE06 the passivant isn't only a cap, as it also bonds to other atoms: in charge 0, Hf169. Such a charge's energies aren't those of one bond.", "Bare: At a level outside the gap of Si, one of the two charges would in time give its carrier to those bands. It stays at the defect here, since this thin cell's gap is wider or its own atoms hold it.", "With the passivant: In r²SCAN charge 0 lies 0.47 eV lower, by its relaxation alone, once the defect has moved to a site nearby, which isn't counted here.", "With the passivant: No other charge was run, as no form had an orbital at the defect that could take one in that range. This cell can't show a shallow level.", "With the passivant: The defect may have further levels in its own layer's wider gap, since a charge whose orbital lies in the bands of Si can't be kept on it here.", "With the passivant: In charge 0 it lies 0.7 Å into the amorphous HfO₂ from interface 2, the lower (001) face of Si under HfO₂."], "conventions": "Edges, levels and orbitals count from each functional's own valence edge of Si, where that layer comes nearest to the bare defect. A built-in field makes that edge vary with depth, which moves any energy that changes the charge. A binding energy is what it takes to remove the passivant, and a reaction energy is negative where passivation gives energy off. An energy at an edge or at mid-gap has the Fermi level there in Si, and each defect in its lowest held charge. Atoms keep their numbers in the clean stack, added ones follow those, and z runs across the layers. Each near atom is at its periodic image nearest the defect, so a bond may cross the cell's edge. An IAO charge is an atom's charge in our DFT code's intrinsic atomic orbitals.", "band_edges_eV": {"HSE06": {"Si": {"valence": 0.0, "conduction": 1.13}, "amorphous HfO₂": {"valence": -2.86, "conduction": 2.69}}, "HISS": {"Si": {"valence": 0.0, "conduction": 1.41}, "amorphous HfO₂": {"valence": -3.22, "conduction": 3.13}}, "TASK": {"Si": {"valence": 0.0, "conduction": 1.0}, "amorphous HfO₂": {"valence": -2.6, "conduction": 2.71}}, "r²SCAN": {"Si": {"valence": 0.0, "conduction": 0.76}, "amorphous HfO₂": {"valence": -2.33, "conduction": 2.11}}, "G₀W₀ from HSE06, in the bulk crystal, on HSE06's scale, with no like correction to the defect's levels": {"known_error": "G₀W₀'s edges aren't shown to be better than the hybrids'. It has no vertex terms or vibrations, its gap of Si is 1.41 eV, or 26% over the 1.12 measured at room temperature, and a start from r²SCAN made seven crystals' gaps 6 to 15% narrower.", "Si": {"valence": -0.55, "conduction": 0.86}}}, "binding_energy_eV": {"against a free OH radical": {"with both in charge 0": {"HSE06": 5.51, "HISS": 5.67, "r²SCAN": 5.61}, "at the valence edge": {"HSE06": 5.51, "HISS": 5.64, "r²SCAN": 5.46}, "at mid-gap": {"HSE06": 5.0, "HISS": 5.28, "r²SCAN": 5.08}, "at the conduction edge": {"HSE06": 4.44, "HISS": 4.57, "r²SCAN": 4.7}}}, "reaction_energy_at_mid-gap_eV": {"exchanging atoms with O₂ molecules and H₂ molecules": {"HSE06": -4.61, "HISS": -5.05, "r²SCAN": -4.63}, "from H₂O, giving off 1/2 H₂": {"HSE06": -1.99, "HISS": -2.29, "r²SCAN": -2.15}}, "effect on the gap of Si": {"bare, it has a deep level in the gap; with the passivant, it is neutral across the gap": ["HSE06", "HISS"], "bare, it has the charge −1 across the gap, as a fixed charge or an ionised acceptor; with the passivant, it is neutral across the gap": ["r²SCAN"]}, "lowest_held_charges_as_the_Fermi_level_rises_through_that_gap": {"bare": {"HSE06": ["0", "−1"], "HISS": ["+1", "0", "−1"], "TASK": ["−1"], "r²SCAN": ["−1"]}, "passivated": {"HSE06": ["0"], "HISS": ["0"], "r²SCAN": ["0"]}}, "charge_transition_levels_eV": {"bare": {"+1/0": {"HSE06": -0.11, "HISS": 0.03, "TASK": -0.63, "r²SCAN": -0.42}, "0/−1": {"HSE06": 0.05, "HISS": 0.3, "TASK": -0.27, "r²SCAN": -0.15}}, "passivated": "No deep level was found."}, "agreement_of_the_functionals": {"spread_of_the_binding_energy_at_mid-gap": "0.28 eV, or 6% of HSE06's binding energy", "all_give_the_reaction_with_the_elements_one_sign": true, "all_give_one_effect_on_the_gap": false}, "bare_at_mid-gap_in_HSE06": [{"charge": "−1", "net_spin_moment_mu_B": 0, "atoms": [{"atom": "Si6", "bonds_angstrom": {"Si13": 2.354, "Si7": 2.422, "Si14": 2.428, "Hf169": 3.15}, "bond_angles_degrees": [94.8, 96.6, 100.1, 100.3, 104.0, 154.0], "iao_charge": -0.39, "iao_charge_in_the_clean_stack": 0.05}], "new_bonds_angstrom": {"Si6–Hf169": 3.15}, "largest_move_of_a_host_atom_angstrom": {"within 5 Å": 0.42, "beyond": 0.15}, "localised_orbitals": [{"eV": -0.51, "spin": "both", "filling": 1.0, "share_on_the_near_atoms": 0.55, "largest_shares": {"Si6": 0.22, "Si7": 0.06, "Si13": 0.05, "Si21": 0.04}}], "included_correction_for_periodic_images_eV": 0.03}], "passivated_in_HSE06": [{"charge": "0", "net_spin_moment_mu_B": 0, "atoms": [{"atom": "O238", "bonds_angstrom": {"H239": 1.011, "Si6": 1.723, "Hf169": 2.273}, "bond_angles_degrees": [103.7, 117.6, 132.5], "iao_charge": -0.78}, {"atom": "H239", "bonds_angstrom": {"O238": 1.011}, "iao_charge": 0.38}, {"atom": "Si6", "bonds_angstrom": {"O238": 1.723, "Si13": 2.335, "Si14": 2.36, "Si7": 2.404}, "bond_angles_degrees": [101.2, 105.8, 108.0, 109.8, 109.9, 121.5], "iao_charge": 0.46, "iao_charge_in_the_clean_stack": 0.05}], "new_bonds_angstrom": {"Si6–O238": 1.72, "Hf169–O238": 2.27, "O238–H239": 1.01}, "largest_move_of_a_host_atom_angstrom": {"within 5 Å": 0.22, "beyond": 0.08}, "included_correction_for_periodic_images_eV": 0.0, "near_atoms_angstrom": {"O238": [-0.11, -0.35, -0.36], "H239": [0.31, 0.34, -0.97], "Si6": [-0.19, 0.01, 1.32], "O137": [0.58, 1.47, -2.18], "Hf169": [-1.48, -1.52, -1.75], "O125": [-1.85, 2.17, -0.23], "Si7": [-1.8, 1.8, 1.34], "Si14": [1.68, 0.82, 2.5], "Si13": [-1.07, -1.86, 2.42], "O225": [-0.12, -1.04, -3.12], "Hf147": [-1.37, 2.19, -2.15], "O158": [-2.47, 0.25, -2.31], "O121": [2.58, 2.44, -0.14], "O152": [-0.25, -3.16, -1.87], "O123": [-2.78, -2.73, -0.41], "Hf174": [3.0, 1.96, -2.01], "Hf217": [0.63, 0.58, -4.19], "Si24": [0.44, 2.27, 3.87], "O187": [2.59, 0.73, -3.66], "O151": [-1.22, 1.5, -4.14], "Si21": [-2.39, -0.54, 3.86]}}], "hydrogen's_vibrations_in_r²SCAN": {"charge": "0", "stretches_with_only_that_bond's_atoms_moving_per_cm": [{"bond": "O238–H239", "length_angstrom": 1.025, "with_H": {"harmonic": 2562}, "with_D": {"harmonic": 1865}}]}, "run_times": ["r²SCAN relaxation in our DFT code, 14 runs (236 to 238 atoms): 109 to 360 s each on 16 vCPUs (AMD EPYC, AMD EPYC 9755, Intel Xeon, Intel Xeon 6975P-C).", "search of the defect's forms with the learned potential PET-MAD, 3 runs (236 to 238 atoms): 213 to 485 s each on 16 vCPUs (AMD EPYC).", "r²SCAN single point with a search for lower states in our DFT code, 5 runs (236 to 238 atoms): 208 to 686 s each on 16 vCPUs (AMD EPYC, AMD EPYC 9755).", "r²SCAN rough single points on the proposed forms in our DFT code, 3 runs (236 to 238 atoms): 65 to 190 s each on 16 vCPUs (AMD EPYC, Intel Xeon 6975P-C).", "HSE06 relaxation in our DFT code, 2 runs (237 to 238 atoms): 712 to 1,158 s each on 16 vCPUs (AMD EPYC, Intel Xeon).", "HSE06 single point with a search for lower states in our DFT code, 5 runs (236 to 238 atoms): 941 to 2,409 s each on 32 vCPUs (AMD EPYC, AMD EPYC 9755).", "HSE06 relaxation in our DFT code, 2 runs (236 atoms): 27 to 39 s each on one H200.", "HSE06 relaxation in our DFT code (236 atoms): 22 s on one H100.", "HISS single point with a search for lower states in our DFT code, 2 runs (236 atoms): 73 to 99 s each on one H200.", "HISS single point with a search for lower states in our DFT code, 2 runs (237 to 238 atoms): 1,365 to 2,744 s each on 32 vCPUs (AMD EPYC, Intel Xeon).", "HISS single point with a search for lower states in our DFT code (236 atoms): 79 s on one H100.", "TASK single point with a search for lower states in our DFT code, 4 runs (236 to 237 atoms): 240 to 563 s each on 16 vCPUs (AMD EPYC).", "relaxations with a learned potential, and not DFT, 2 runs (238 atoms): 5 to 7 s each on one shared H100.", "r²SCAN displacements of hydrogen in our DFT code (238 atoms): 745 s on 16 vCPUs (Intel Xeon)."]}